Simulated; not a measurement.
{"what": "The passage of one Zr atom through graphene with a divacancy whose 4 rim atoms are replaced by N.", "series": ["Metals through graphene with a divacancy whose 4 rim atoms are replaced by N (the metal changes)", "Zr through openings in graphene (the opening changes)"], "method": "Plane-wave PAW DFT in our DFT code, with a smooth cutoff about 510 eV, Gaussian smearing of 0.05 eV, a dipole correction and a search for lower electronic states at each minimum and top. Structures, and every value that names no other method, are from r²SCAN+rVV10 on a shifted 2×2 k-mesh, at its own lattice constant. The values of HSE06+rVV10, rev-vdW-DF2, RPBE are single points at those structures, and not their own minima or saddles. HSE06's rVV10 has our DFT code's own fitted damping. RPBE has no dispersion. Each value under energies includes the change that r²SCAN+rVV10 gave on a shifted 4×4 k-mesh. The periodic cell is neutral, with one guest, and the sheet free-standing, with no substrate, metal film or field. Energies are static, with no zero-point or thermal terms, and with collinear spin and no spin–orbit coupling.", "search": "The learned potential PET-MAD-S 1.6 proposed the structures: it dropped the atom on up to ten spots of each face (or of one, where they're alike) and put it at 16 random places in the sheet, all within 2.5 Å of the defect's middle, and relaxed 7 ways through, of which 1 had its minima relaxed in DFT. The minima and tops given here were then relaxed in r²SCAN+rVV10, with every atom free and the cell fixed, the tops by a climbing elastic band. The atom was also dropped into the widest channel in r²SCAN+rVV10 itself. The path is the lowest over all those hops, which may be joined through copies by symmetry. Hops that looked far lower than the highest weren't climbed. No path was tried on which the atom stays behind in place of one of the sheet's, so a lower route may exist.", "lab_check": "The barriers are unchecked, as we found no measured one for a metal's passage through a known opening. Against related measurements, mostly on supported sheets or bulk crystals, r²SCAN+rVV10 missed two of our marks. Taking a top under the free atom's energy plus 0.3 eV as passable, it gave 4 of 5 reported outcomes (3 of them inferred with DFT's help), but not the only one that was blocked, Au at bilayer silica. For K on graphene it gave a binding 46% (0.46 eV) stronger, and a height just over 7% lower, than those on graphite, against marks of 25% and 7%. It met our marks on 6 bond lengths in graphene's holes (1.2% off on average; 4 are EXAFS fits of N-doped carbon powders) and on adatoms' sites and magnetism (5 of 6 right, but not Co's site).", "known_errors": "The search can miss a lower path or minimum. A second one, with other random starts and twice the effort, moved 5 of 58 random cases' barriers by over 0.1 eV: one down by 0.4 eV (53%), and four up by 8 to 14%. Another learned potential led DFT to a barrier over 0.1 eV lower in 2 of 27 (by 4 to 5%), and to such a deeper minimum in 1 of 28 (by 7% of its binding). Cells about twice as large moved 10 barriers by 0.05 eV on average (1.5% of their mean, but 45% of the smallest), and their binding energies by up to 7%, though the cases that depend most on the k-mesh weren't among them. In 4 cases VASP, on the same structures, differed by up to 0.02 eV in the barrier (at most 8%) and up to 0.13 eV in the binding energy (29% of that one).", "definitions": "A minimum counts if the guest has pulled none of the sheet's atoms from its place and lies within 3.3 Å of the defect's axis, or else only where no other was found. A landing is the lowest such one that an atom dropped from that side relaxed into, which can lie within the sheet, or at which the proposed paths stopped at over 0.5 Å from the middle on that side, if the way from there has the same top. A barrier is the path's top over that landing, so it leaves out the energy to get away again afterwards. The binding energy is the free atom's and the empty sheet's, less that of the deepest minimum that counts, which needn't lie on the path. A height is over the sheet's middle plane, as that lies about the atom. The solid metal is hcp Zr.", "empty_sheet": {"cell": "C66N4", "unstrained_lattice_constant_A": 2.455, "faces_are_alike": true, "widest_straight_channel_radius_to_the_nuclei_A": 1.92, "buckling_A": 0.3, "cell_moment_muB": {"r²SCAN+rVV10": 0.0, "HSE06+rVV10": 0.0, "rev-vdW-DF2": 0.0, "RPBE": 0.0}, "work_function_of_the_upper_face_eV": 4.51, "about": "This is the lowest form that was found from starts near the plain cut. One whose atoms have hopped to other sites could be lower.", "largest_move_as_the_opening_relaxed_A": 0.17}, "free_atom_moment_muB": {"r²SCAN+rVV10": 4.0, "HSE06+rVV10": 4.0, "rev-vdW-DF2": 2.0, "RPBE": 2.0}, "outcome": "In r²SCAN+rVV10 the opening holds the atom 7.0 eV more tightly than the perfect sheet does, so getting away costs more than passing.", "energies": {"barrier_from_above_eV": {"r²SCAN+rVV10": 1.46, "HSE06+rVV10": 1.42, "rev-vdW-DF2": 1.39, "RPBE": 1.44}, "binding_energy_eV": {"r²SCAN+rVV10": 8.84, "HSE06+rVV10": 8.99, "rev-vdW-DF2": 8.94, "RPBE": 7.8}, "top_over_the_free_atom_eV": {"r²SCAN+rVV10": -7.38, "HSE06+rVV10": -7.57, "rev-vdW-DF2": -7.56, "RPBE": -6.36}, "deepest_minimum_over_the_solid_metal_eV": {"r²SCAN+rVV10": -2.88}, "top_over_the_solid_metal_eV": {"r²SCAN+rVV10": -1.43}, "deepest_minimum_over_an_adatom_on_the_perfect_sheet_eV": {"r²SCAN+rVV10": -6.98, "HSE06+rVV10": -6.99, "rev-vdW-DF2": -6.79, "RPBE": -6.41}, "top_over_an_adatom_on_the_perfect_sheet_eV": {"r²SCAN+rVV10": -5.52, "HSE06+rVV10": -5.57, "rev-vdW-DF2": -5.41, "RPBE": -4.97}}, "agreement": {"barrier_from_above": "The 4 functionals span 0.07 eV (5% of r²SCAN+rVV10's value), and agree on the sign.", "binding_energy": "The 4 functionals span 1.19 eV (13% of r²SCAN+rVV10's value), and agree on the sign.", "top_over_the_free_atom": "The 4 functionals span 1.21 eV (16% of r²SCAN+rVV10's value), and agree on the sign."}, "rates": {"about": "log₁₀ of the passages a second of an atom at the upper landing, by Arrhenius's law with an assumed, and not calculated, attempt frequency of 10¹³ per second. It leaves out getting away on the far side, and the atom's leaving by easier ways.", "at_100_C": {"r²SCAN+rVV10": -6.7, "HSE06+rVV10": -6.2, "rev-vdW-DF2": -5.8, "RPBE": -6.4, "spread_in_decades": 0.9}, "at_400_C": {"r²SCAN+rVV10": 2.1, "HSE06+rVV10": 2.4, "rev-vdW-DF2": 2.6, "RPBE": 2.2, "spread_in_decades": 0.5}}, "landing_from_above": {"height_A": 0.92, "nearest_neighbours_A": {"N": [2.09, 2.09, 2.13, 2.13], "C": [2.69, 2.69]}, "guest_hirshfeld_moment_muB": 0.88, "guest_bader_charge_e": 1.82, "largest_move_of_a_sheet_atom_A": 0.18, "cell_moment_muB": {"r²SCAN+rVV10": 1.0, "HSE06+rVV10": 1.0, "rev-vdW-DF2": 1.0, "RPBE": 1.0}, "work_function_of_the_upper_face_eV": 3.66}, "top_of_the_path": {"height_A": 0.22, "nearest_neighbours_A": {"N": [2.01, 2.01, 2.13, 2.13], "C": [2.46, 2.46]}, "guest_hirshfeld_moment_muB": 0.8, "guest_bader_charge_e": 2.0, "largest_move_of_a_sheet_atom_A": 0.63, "cell_moment_muB": {"r²SCAN+rVV10": 0.99, "HSE06+rVV10": 1.0, "rev-vdW-DF2": 0.04, "RPBE": 0.78}, "about_the_moments": "On the finer k-mesh r²SCAN+rVV10 gives the cell 0.26 μB, so these moments, and the splitting of any levels, come partly from the coarser one.", "work_function_of_the_upper_face_eV": 3.79, "energy_of_bending_the_sheet_alone_eV": 1.6}, "path": {"about": "From above to below, in r²SCAN+rVV10, without the finer mesh. Energies count from the landing from above, and the images' include the smearing's entropy.", "steps": [{"minimum_eV": 0.0, "height_A": 0.92, "nearest_neighbours_A": {"N": [2.09, 2.09, 2.13, 2.13], "C": [2.69, 2.69]}}, {"hop": "climbed", "top_eV": 1.5, "images_height_A": [0.92, 0.22, -0.62, -0.84, -0.92], "images_eV": [0.0, 1.5, 0.38, 0.06, 0.0], "images_cell_moment_muB": [1.0, 1.0, 1.0, 1.0, 1.0]}, {"minimum_eV": 0.0, "height_A": -0.92, "nearest_neighbours_A": {"N": [2.09, 2.09, 2.13, 2.13], "C": [2.69, 2.69]}}], "crosses_this_far_from_the_axis_A": 0.2}, "structures": {"about": "Cartesian positions in Å, from r²SCAN+rVV10, of the guest and of 24 of the sheet's atoms about its way.", "cell": [[14.728, 0.0, 0.0], [-7.364, 12.755, 0.0], [0.0, 0.0, 14.0]], "empty": ["C -1.75 2.47 -0.07", "N -0.57 1.83 -0.15", "C -1.82 3.90 -0.04", "C 1.82 -3.90 0.04", "N 0.57 -1.83 0.15", "C 1.75 -2.47 0.06", "N 1.87 0.43 -0.15", "C 3.02 -0.27 -0.07", "C 0.58 2.49 -0.12", "C 1.87 1.75 -0.12", "C 0.62 3.91 -0.06", "C 2.99 -1.72 0.00", "C 4.29 0.38 -0.04", "C 3.08 2.50 -0.06", "C -4.29 -0.38 0.04", "C -4.30 -1.79 0.05", "C -3.08 -2.50 0.06", "C -3.02 0.27 0.06", "N -1.87 -0.43 0.15", "C -2.99 1.72 0.00", "C -0.62 -3.91 0.06", "C 0.60 -4.62 0.04", "C -1.87 -1.75 0.12", "C -0.58 -2.49 0.12"], "landing_from_above": ["Zr 0.05 0.09 0.99", "C -1.79 2.48 0.00", "N -0.57 1.84 0.03", "C -1.82 3.90 -0.04", "C 1.82 -3.89 0.04", "N 0.56 -1.84 0.23", "C 1.77 -2.47 0.10", "N 1.88 0.42 0.03", "C 3.04 -0.31 0.00", "C 0.63 2.52 -0.01", "C 1.87 1.81 -0.01", "C 0.63 3.93 -0.02", "C 3.00 -1.73 0.04", "C 4.29 0.37 -0.04", "C 3.09 2.51 -0.02", "C -4.28 -0.37 0.04", "C -4.31 -1.79 0.04", "C -3.08 -2.51 0.07", "C -3.03 0.30 0.10", "N -1.87 -0.43 0.23", "C -3.00 1.73 0.04", "C -0.64 -3.93 0.07", "C 0.60 -4.62 0.04", "C -1.87 -1.81 0.14", "C -0.63 -2.53 0.14"], "top_of_the_path": ["Zr -0.08 -0.14 0.41", "C -1.78 2.48 -0.03", "N -0.57 1.85 -0.14", "C -1.82 3.89 -0.10", "C 1.85 -3.94 0.19", "N 0.67 -1.98 0.76", "C 1.84 -2.54 0.36", "N 1.89 0.44 -0.14", "C 3.04 -0.30 -0.03", "C 0.64 2.54 -0.25", "C 1.88 1.82 -0.25", "C 0.64 3.93 -0.25", "C 3.02 -1.75 0.14", "C 4.28 0.37 -0.10", "C 3.09 2.52 -0.25", "C -4.34 -0.36 0.19", "C -4.32 -1.79 0.18", "C -3.08 -2.51 0.25", "C -3.12 0.32 0.36", "N -2.05 -0.40 0.76", "C -3.02 1.74 0.13", "C -0.63 -3.92 0.25", "C 0.61 -4.63 0.18", "C -1.89 -1.80 0.53", "C -0.61 -2.54 0.53"]}, "run_times": ["relaxation with r²SCAN+rVV10 in our DFT code (2 atoms): 4 s on 8 vCPUs (AMD EPYC).", "starting structures, relaxed by the learned potential PET-MAD-S 1.6 (70 atoms): 80 s on 4 vCPUs (AMD EPYC).", "r²SCAN+rVV10 relaxations in our DFT code, with searches for lower electronic states, 7 runs (70 to 71 atoms): 123 to 282 s each on 16 vCPUs (AMD EPYC).", "a search for resting places and paths, by the learned potential PET-MAD-S 1.6 (71 atoms): 527 s on 8 vCPUs (AMD EPYC).", "r²SCAN+rVV10 climbing elastic band in our DFT code, with a search for lower electronic states at its top, 2 runs (71 atoms): 682 to 733 s each on 16 vCPUs (Intel Xeon).", "single points in our DFT code, with searches for lower electronic states, by r²SCAN+rVV10, rev-vdW-DF2, RPBE, 4 runs (1 to 71 atoms): 148 to 720 s each on 16 vCPUs (AMD EPYC, Intel Xeon).", "HSE06+rVV10 single point in our DFT code, started from r²SCAN+rVV10's, with searches for lower electronic states, 4 runs (1 to 71 atoms): 25 to 48 s each on one H200.", "single points in our DFT code, with searches for lower electronic states, by r²SCAN+rVV10 (70 atoms): 79 s on 16 vCPUs (AMD EPYC).", "r²SCAN+rVV10 single points of the free atom in our DFT code, from 2 starts of its spin, with searches for lower electronic states (1 atoms): 140 s on 8 vCPUs (AMD EPYC).", "rev-vdW-DF2 single points of the free atom in our DFT code, from 2 starts of its spin, with searches for lower electronic states (1 atoms): 121 s on 8 vCPUs (AMD EPYC).", "RPBE single points of the free atom in our DFT code, from 2 starts of its spin, with searches for lower electronic states (1 atoms): 100 s on 8 vCPUs (AMD EPYC).", "HSE06+rVV10 single points of the free atom in our DFT code, from 2 starts of its spin, with searches for lower electronic states (1 atoms): 246 s on 8 vCPUs (AMD EPYC).", "r²SCAN+rVV10 relaxation of the solid metal in our DFT code (2 atoms): 12 s on 8 vCPUs (AMD EPYC)."]}